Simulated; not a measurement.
{"formula": "Ca3AsN", "space_group": "Pnma", "property": "point defect", "of": {"defect": "V on Ca's site", "site": ["Ca", "4c", 0.0062, 0.25, 0.0396]}, "method": {"name": "HSE06 supercell at one k-point, with the atoms held where r²SCAN left them after a search in PBEsol, and corrected for its size", "program": "VASP 6.6.1, with our DFT code for the band gap and the permittivities, and pydefect 0.10.1 for the correction", "known_error": "Twelve levels of V to Ni in five semiconductors, none an oxide or halide, lay 0.2 eV too near the valence band on average and up to 0.75."}, "notes": ["VASP then ran HSE06 on five of the defect's structures and on the perfect cell, with the atoms held. Those are the states that were stable in r²SCAN or might become so, with any other spin that lay lowest in PBEsol but that neither of the two could hold, and the hybrid hasn't tested any other charge. The valence-band top is the perfect cell's highest level, moved by r²SCAN's step from its k-point to the true top, and the gap of 1.7 eV is HSE06's by our DFT code.", "Only the nearest neighbours are listed, so longer bonds may be left out.", "The remaining notes are on the crystal's structure and ground state.", "The gap in r²SCAN is typically 20 to 30% too narrow, by our tests."], "caution": "Some of these results are doubtful; see the notes after them.", "structure": {"cell": {"a": 6.699, "b": 9.502, "c": 6.701}, "sites": [["Ca", "4c", 0.0062, 0.25, 0.0396], ["Ca", "8d", 0.2186, 0.0204, 0.7186], ["As", "4c", 0.4834, 0.25, -0.0019], ["N", "4a", 0, 0, 0]], "relaxed_in": "r²SCAN", "starting_structure": "a measured one from the Crystallography Open Database"}, "values": {"host_band_gap_eV": 1.7, "stable_charges": [2, 1, 0], "transition_levels": [{"charges": "+2/+1", "above_valence_band_eV": 0.67, "below_conduction_band_eV": 1.03}, {"charges": "+1/0", "above_valence_band_eV": 1.24, "below_conduction_band_eV": 0.46}]}, "ground_state": {"method": "r²SCAN", "program": "our DFT code", "energy_above_hull_meV_per_atom": 0, "magnetic_order": "none"}, "notes_on_the_results": {"notes": ["Charges from +3 to −1 were calculated, in a supercell of 60 atoms whose images lie 9.5 Å apart. There, at one mean-value k-point, away from Γ, VASP relaxed 27 defect structures with PBEsol, and then, with r²SCAN, the best at each charge that the defect held. A relaxation stops, often at its first step in the second functional, once it is predicted to gain under 4 meV more in the first or 8 meV in the second, and that gain is counted. One that runs out of steps may have up to 50 meV left. The size correction (after Kumagai and Oba) uses a static permittivity of 23 to 26 by axis. Of two sites it is on the one that is lowest at a charge of +3, by 0.09 eV in PBEsol. Its other charges were started only there, and on another site its levels may differ.", "As the Fermi level rises through the gap, the defect's charge goes from +2 to +1, then 0. (+2/+1) lies 0.67 eV above the valence-band top and 1.03 eV below the conduction-band bottom. (+1/0) lies 1.24 eV above the valence-band top and 0.46 eV below the conduction-band bottom. No negative state was found to be stable in the gap (though the crossing (0/−1) lies only 0.30 eV inside the conduction band).", "Counting from the valence-band top, the study from r²SCAN's energies, in the same gap, has (+3/+2) at 0.11 eV; (+2/+1) at 0.89 eV; (+1/0) at 1.31 eV.", "At a charge of +2, with one unpaired electron and 86% of the atoms' spin on one V, it has 2 N at 1.83 Å and 2 As at 2.66 to 2.69 Å, where Ca had 2 N at 2.39 Å and 2 As at 3.10 to 3.21 Å, and lies 0.5 Å off the site. At a charge of +1, with two unpaired electrons and 87% of the atoms' spin on one V, it has 2 N at 1.89 Å and 1 As at 2.64 Å, where Ca had 2 N at 2.39 Å and 2 As at 3.10 to 3.21 Å (of which 1 As is now 3.50 Å away), and lies 0.3 Å off the site. At a charge of 0, with three unpaired electrons and 87% of the atoms' spin on one V, it has 2 N at 1.97 Å and 1 As at 3.07 Å, where Ca had 2 N at 2.39 Å and 2 As at 3.10 to 3.21 Å (of which 1 As is now 3.43 Å away).", "At a charge of +3 at least one starting structure didn't settle, or rearranged the whole cell, and is left out. Where V has a partly filled d or f shell, its levels are less sure, since its structures and spins come from semilocal functionals, and a hybrid too can misplace such a shell."]}, "run_times": {"this_property": ["Our DFT code, r²SCAN single point (20 atoms, 24 k-points): 12 s on 4 vCPUs (Intel Xeon).", "Our DFT code, HSE06 single point (20 atoms, 32 k-points): 69 s on 32 vCPUs (Intel Xeon).", "Our DFT code, r²SCAN single point with band energies (20 atoms, 54 k-points, bands at 4 k-points): 23 s on 4 vCPUs (Intel Xeon).", "Our DFT code, r²SCAN DFPT Γ-point phonons, permittivity and Born charges with their ground state (20 atoms, 72 k-points, further k-points of its own for the field's response): 3.4 min on 16 vCPUs (AMD EPYC).", "pydefect, finite-size charge corrections, 31 runs: 2 to 3 s each on 4 vCPUs, summing to 77 s.", "Its runs, timed or not, include those on the perfect crystal, and the semilocal search for the defect's structures."]}}